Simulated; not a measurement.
{"formula": "MgSeO4", "space_group": "Cmcm", "property": "point defect", "of": {"defect": "Cl on O's site", "site": ["O", "8f", 0, 0.2444, 0.0406]}, "method": {"name": "HSE06 supercell at one k-point, with the atoms held where r²SCAN left them after a search in PBEsol, and corrected for its size", "program": "VASP 6.6.1, with our DFT code for the band gap and the permittivities, and pydefect 0.10.1 for the correction", "known_error": "Twenty donors' levels were 0.13 eV from measured ones on average, but the eight deeper than 0.1 eV were 0.3 off and the worst 1.2."}, "notes": ["Charges from +1 to −1 were calculated, in a supercell of 96 atoms whose images lie 10.9 Å apart. There, at one mean-value k-point, away from Γ, VASP relaxed twelve defect structures with PBEsol, and then, with r²SCAN, the best at each charge that the defect held. A relaxation stops, often at its first step in the second functional, once it is predicted to gain under 4 meV more in the first or 8 meV in the second, and that gain is counted. One that runs out of steps may have up to 50 meV left. The size correction (after Kumagai and Oba) uses a static permittivity of 5.5 to 9.4 by axis. Of two sites it is on the one that is lowest at a charge of +1, by 0.09 eV in PBEsol. Its other charges were started only there, and on another site its levels may differ.", "Only the nearest neighbours are listed, so longer bonds may be left out.", "The remaining notes are on the crystal's structure and ground state.", "The gap in r²SCAN is typically 20 to 30% too narrow, by our tests."], "caution": "Some of these results are doubtful; see the notes after them.", "values": {"host_band_gap_eV": 5.34, "stable_charges": [1, 0, -1], "transition_levels": [{"charges": "+1/0", "above_valence_band_eV": 2.83, "below_conduction_band_eV": 2.52}, {"charges": "0/-1", "above_valence_band_eV": 3.1, "below_conduction_band_eV": 2.25}]}, "structure": {"cell": {"a": 5.441, "b": 8.197, "c": 6.504}, "sites": [["Mg", "4a", 0, 0, 0], ["Se", "4c", 0, 0.3517, 0.25], ["O", "8f", 0, 0.2444, 0.0406], ["O", "8g", 0.2472, 0.4717, 0.25]], "relaxed_in": "r²SCAN", "starting_structure": "a calculated one from the Materials Project"}, "ground_state": {"method": "r²SCAN", "program": "our DFT code", "energy_above_hull_meV_per_atom": 0, "magnetic_order": "none"}, "notes_on_the_results": {"notes": ["VASP then ran HSE06 on three of the defect's structures and on the perfect cell, with the atoms held. Those are the states that were stable in r²SCAN or might become so, and the hybrid hasn't tested any other charge. The valence-band top is the perfect cell's highest level, moved by r²SCAN's step from its k-point to the true top, and the gap of 5.3 eV is HSE06's by our DFT code.", "As the Fermi level rises through the gap, the defect's charge goes from +1 to 0, then −1. (+1/0) lies 2.83 eV above the valence-band top and 2.52 eV below the conduction-band bottom. (0/−1) lies 3.10 eV above the valence-band top and 2.25 eV below the conduction-band bottom.", "Counting from the valence-band top, the study from r²SCAN's energies, in the same gap, has (+1/0) at 2.67 eV; (0/−1) at 3.11 eV.", "At a charge of +1, it has 1 Se at 2.11 Å and 1 Mg at 2.47 Å, where O had 1 Se at 1.62 Å and 1 Mg at 2.02 Å, and lies 0.4 Å off the site. At a charge of 0, with one unpaired electron and 81% of the atoms' spin on one Cl, one O and one Se, it has 1 Mg at 2.44 Å, 1 Se at 2.46 Å and 7 O at 2.79 to 2.95 Å, where O had 1 Se at 1.62 Å, 1 Mg at 2.02 Å and 4 O at 2.77 to 2.93 Å, and lies 0.9 Å off the site. At a charge of −1, it has 1 Mg at 2.41 Å, 7 O at 2.77 to 2.86 Å and 1 Se at 2.78 Å, where O had 1 Se at 1.62 Å, 1 Mg at 2.02 Å and 4 O at 2.77 to 2.93 Å, and lies 1.2 Å off the site.", "HSE06 often makes so wide a gap too narrow, by a few tenths of an eV or, in the widest, by over 2 eV, so levels may lie further from one edge or both than is given, and one just inside the true gap may be missed."]}, "run_times": {"this_property": ["Our DFT code, r²SCAN single point (12 atoms, 60 k-points): 7 s on 4 vCPUs (AMD EPYC).", "Our DFT code, HSE06 single point with band energies (12 atoms, 45 k-points, bands at 2 k-points): 25 s on 16 vCPUs (AMD EPYC).", "Our DFT code, r²SCAN single point with band energies (12 atoms, 180 k-points, bands at 4 k-points): 11 s on 4 vCPUs (AMD EPYC).", "Our DFT code, r²SCAN DFPT Γ-point phonons, permittivity and Born charges with their ground state (12 atoms, 60 k-points, further k-points of its own for the field's response): 22 s on 16 vCPUs (AMD EPYC).", "pydefect, finite-size charge corrections, 13 runs: 2 to 3 s each on 4 vCPUs (AMD EPYC), summing to 32 s.", "Its runs, timed or not, include those on the perfect crystal, and the semilocal search for the defect's structures."]}}